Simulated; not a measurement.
{"formula": "C5H4N2O5Pb", "space_group": "P2_1/c", "property": "band gap under pressure", "method": {"name": "r²SCAN+rVV10, from cells of slightly less and more volume with the shape and atoms relaxed, at 0 K", "program": "dft", "known_error": "In our tests of r²SCAN on nine mostly stiff crystals without moments, the gap's dE/d ln V was on average 1.0 eV from the measured one and its dE/dP 7 meV per GPa, though a soft crystal's error per GPa can be many times that."}, "notes": ["Its molecules, chains or layers are only weakly bound to one another, so the modulus, and any slope per GPa, is rough.", "The slopes leave out spin–orbit coupling, which can change them.", "The remaining notes are on the crystal's structure and ground state.", "Another structure of this formula may hold other molecules, as an isomer does, and then isn't a form of the same compound.", "The gap in r²SCAN+rVV10 is typically 20 to 30% too narrow, by our tests."], "structure": {"cell": {"a": 6.99, "b": 16.444, "c": 6.324, "beta": 111.05}, "sites": [["Pb", "4e", 0.2238, 0.0694, 0.4686], ["C", "4e", 0.0791, 0.7486, 0.7792], ["C", "4e", 0.2373, 0.6126, 0.8464], ["C", "4e", 0.2535, 0.6299, 0.3346], ["C", "4e", 0.2556, 0.7013, 0.8458], ["C", "4e", 0.449, 0.7424, 0.9114], ["O", "4e", 0.0601, 0.5808, 0.7923], ["O", "4e", 0.2447, 0.0717, 0.0917], ["O", "4e", 0.2595, 0.5542, 0.3297], ["O", "4e", 0.3754, 0.2127, 0.526], ["O", "4e", 0.3946, 0.5674, 0.9037], ["N", "4e", 0.0723, 0.6707, 0.2719], ["N", "4e", 0.4324, 0.6738, 0.4019], ["H", "4e", 0.0693, 0.2188, 0.7739], ["H", "4e", 0.1151, 0.0824, 0.9623], ["H", "4e", 0.2867, 0.019, 0.0495], ["H", "4e", 0.4357, 0.1409, 0.072]], "relaxed_in": "r²SCAN+rVV10", "starting_structure": "a measured one from the Crystallography Open Database"}, "values": {"gap_slope_with_pressure_meV_per_GPa": -58.4, "gap_slope_with_log_volume_eV": 2.03, "least_direct_gap_slope_with_log_volume_eV": 1.76, "hydrostatic_bulk_modulus_GPa": 34.7}, "ground_state": {"method": "r²SCAN+rVV10", "program": "dft", "energy_above_hull_meV_per_atom": 95, "band_gap_eV": 3.03, "band_gap_with_spin_orbit_eV": 3.01, "magnetic_order": "none"}, "notes_on_the_results": {"notes": ["With 2% less and more volume (steps of 0.02 in ln V), and the shape and atoms relaxed, the pressure changes by +0.74 and −0.64 GPa, which is a bulk modulus of 34.7 GPa. Each 1% of volume changes a by 0.28%, b by 0.10% and c by 0.75%, and the angles too.", "The r²SCAN+rVV10 gap changes by −42 meV when squeezed and by +39 meV when stretched, so dE/d ln V is 2.03 eV and dE/dP is −58.4 meV per GPa.", "The least direct gap changes by −37 meV when squeezed and by +34 meV when stretched, so its dE/d ln V is 1.76 eV and its dE/dP is −50.8 meV per GPa.", "The remaining notes are on the crystal's structure and ground state.", "Another structure of this formula, a measured one (COD 2015677) in space group P2_1/c too but with its atoms arranged differently, lies 26 meV per atom above the crystal."]}, "run_times": {"this_property": ["r²SCAN+rVV10 relaxation in a fixed cell, 7 runs (68 atoms, 60 k-points): from 45 s (2 steps) to 4.7 min (9 steps) on 16 vCPUs (Intel Xeon), summing to 14 min.", "r²SCAN+rVV10 single point with band energies, 3 runs (68 atoms, 16 k-points): from 31 s (bands at 30 k-points) to 98 s (bands at 55 k-points) on 16 vCPUs (Intel Xeon), summing to 3.1 min.", "Together these used 4.5 vCPU-hours."]}}